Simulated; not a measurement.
{"formula": "C14H14ClNO2S", "space_group": "P-1", "property": "refractive index and optical absorption", "method": {"name": "r²SCAN+rVV10 by independent particles, moved to HSE06's gap, without excitons, local fields, phonons or spin–orbit coupling", "program": "dft", "known_error": "In our tests on three crystals of molecules or rare-gas atoms the refractive index was 6 to 9% too high, partly because their relaxed cells are denser than the measured ones."}, "notes": ["Local fields, which are strong in a molecule or a molecular ion, would lower the index most along its bonds, and can halve the birefringence, though they hardly changed a carbonate's.", "The onsets rest on HSE06's gap, which is too narrow in such crystals, and leave out excitons, which lower a real edge and so take back much of that error, or reverse it. In our two tests, that gap lay 0.3 and 0.4 eV above the measured edge of absorption.", "Coordinates of k are in the reciprocal axes of the conventional cell.", "The remaining notes are on the crystal's structure and ground state.", "In a crystal of molecules, the gap in r²SCAN+rVV10 was typically 35 to 45% narrower than by G₀W₀ in our tests."], "structure": {"cell": {"a": 7.976, "b": 8.023, "c": 10.614, "alpha": 94.77, "beta": 95.67, "gamma": 107.34}, "sites": [["C", "2i", 0.0555, 0.2874, 0.0469], ["C", "2i", 0.0701, 0.4552, 0.2453], ["C", "2i", 0.1114, 0.5688, 0.7784], ["C", "2i", 0.1249, 0.7377, 0.9774], ["C", "2i", 0.1561, 0.3851, 0.1576], ["C", "2i", 0.2132, 0.6657, 0.8915], ["C", "2i", 0.2266, 0.9822, 0.6531], ["C", "2i", 0.2583, 0.0885, 0.3481], ["C", "2i", 0.2738, 0.9251, 0.3074], ["C", "2i", 0.4054, 0.9576, 0.651], ["C", "2i", 0.4072, 0.6954, 0.9275], ["C", "2i", 0.4245, 0.7944, 0.6097], ["C", "2i", 0.4093, 0.2283, 0.3914], ["C", "2i", 0.4402, 0.9026, 0.309], ["H", "2i", 0.1455, 0.5279, 0.3338], ["H", "2i", 0.1418, 0.9329, 0.5621], ["H", "2i", 0.1292, 0.1063, 0.3492], ["H", "2i", 0.1574, 0.9126, 0.7265], ["H", "2i", 0.164, 0.6764, 0.5241], ["H", "2i", 0.1553, 0.8151, 0.2767], ["H", "2i", 0.1991, 0.8153, 0.0647], ["H", "2i", 0.2397, 0.1211, 0.6727], ["H", "2i", 0.2969, 0.4044, 0.1764], ["H", "2i", 0.4004, 0.3556, 0.4268], ["H", "2i", 0.4335, 0.5704, 0.9352], ["H", "2i", 0.4521, 0.777, 0.0191], ["H", "2i", 0.4528, 0.7744, 0.2795], ["H", "2i", 0.4868, 0.76, 0.8572], ["O", "2i", 0.0675, 0.3522, 0.5723], ["O", "2i", 0.3621, 0.446, 0.7045], ["N", "2i", 0.2721, 0.6472, 0.5643], ["S", "2i", 0.2075, 0.4865, 0.6533], ["Cl", "2i", 0.1548, 0.1934, 0.9352]], "relaxed_in": "r²SCAN+rVV10", "starting_structure": "a measured one from the Crystallography Open Database"}, "values": {"refractive_index_at_long_wavelengths": 1.79, "electronic_permittivity": 3.19, "refractive_index_at_589_nm": 1.83, "refractive_index_at_589_nm_by_polarisation": {"at 41° from c": 1.64, "at 55° from b": 1.88, "at 16° from a": 1.96}, "birefringence_at_long_wavelengths": 0.289, "birefringence_at_589_nm": 0.325, "abbe_number": 23, "onset_of_direct_absorption_at_1_per_μm_eV": 4.3, "onset_above_band_gap_eV": 0.05, "onset_of_direct_absorption_at_10_per_μm_eV": 4.45, "direct_absorption_at_589_nm_per_μm": 0, "efficiency_of_an_ideal_solar_cell_0.5_μm_thick_by_direct_absorption_percent": 0.0}, "ground_state": {"method": "r²SCAN+rVV10", "program": "dft", "energy_above_hull_meV_per_atom": 224, "magnetic_order": "none"}, "notes_on_the_results": {"notes": ["Every transition is moved up by 0.76 eV, which makes the least direct gap 4.30 eV, as in HSE06. The band gap in HSE06 is 4.26 eV, and without phonons nothing is absorbed between the two.", "The transition across r²SCAN+rVV10's least direct gap, at the zone-boundary point k = (−0.5, 0.5, 0.5), is weak: its Kane energy 2|p|²/m is 0.35 eV, as a mean over polarisations. The first transition at that point whose mean Kane energy is 1 eV or more lies 0.78 eV higher.", "Some polarisation reaches 1 per μm at 4.30 eV, and at 4.85 eV all of them do, a spread of 0.55 eV. The first polarisation lies at 36° from c and the last at 18° from b, 49° apart. In between, the strongest absorption falls back to 1.3 per μm, at 4.72 eV.", "Up to 11 eV, the mean ε₂, smoothed by 0.1 eV, has peaks of 0.97 at 4.5 eV, 5.0 at 5.7 eV and 2.9 at 10.8 eV.", "The remaining notes are on the crystal's structure and ground state.", "Its volume ends 7% smaller than in the measured structure from which it began. The calculation leaves out thermal and zero-point expansion."]}, "run_times": {"this_property": ["HSE06 single point with band energies (66 atoms, 8 k-points, bands at 4 k-points): 26 s on 16 vCPUs (AMD EPYC).", "r²SCAN+rVV10 single point with independent-particle optics (66 atoms, 36 k-points, 257 bands, k·p interpolation between the k-points): 71 s on 16 vCPUs (Intel Xeon).", "r²SCAN+rVV10 single point with independent-particle optics (66 atoms, 36 k-points, 1 k-point for the optics, 99 empty bands): 86 s on 16 vCPUs (Intel Xeon).", "Together these used 49 vCPU-minutes."]}}